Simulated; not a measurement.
{"formula": "AgHgI2", "space_group": "P-1", "property": "Bader charges", "method": {"name": "r²SCAN+rVV10, with Bader's analysis of the density", "program": "our DFT code", "known_error": "In our tests on over 100 crystals, our DFT code's and VASP's mean charges of an element differed by 0.01 e in the median, and by about 0.3 e at most, in perchlorates, where our DFT code's match a calculation with all the electrons."}, "notes": ["Sites are numbered by element in the order of the structure's list, and are given only where an element's atoms differ by 0.05 e or more.", "A Bader charge is not an oxidation state: in a salt it's usually smaller, and in an alloy it also counts how the atoms share the space.", "Our own script averages the atoms' charges, and gives any maximum of the density on a bond between two like atoms of a non-metal or metalloid to those atoms.", "The values leave out spin–orbit coupling.", "The remaining notes are on the crystal's structure and ground state.", "r²SCAN+rVV10 puts Cu's and Ag's filled d levels too high, so such a compound's gap is typically 1 to 2 eV too narrow, and can close."], "values": {"mean_charges_e": {"Ag": 0.31, "Hg": 0.3, "I": -0.3}, "charges_of_unlike_sites_e": {"I1": -0.25, "I2": -0.35}, "mean_basin_volumes_Å3": {"Ag": 21.8, "Hg": 28.5, "I": 42.4}}, "structure": {"cell": {"a": 4.517, "b": 7.688, "c": 8.478, "alpha": 89.62, "beta": 74.83, "gamma": 72.55}, "sites": [["Ag", "2i", 0.1788, 0.1244, 0.0196], ["Hg", "2i", 0.3711, 0.8756, 0.5587], ["I", "2i", 0.0586, 0.6341, 0.6867], ["I", "2i", 0.2799, 0.7745, 0.1649]], "relaxed_in": "r²SCAN+rVV10", "starting_structure": "a calculated one from the Alexandria database"}, "ground_state": {"method": "r²SCAN+rVV10", "program": "our DFT code", "energy_above_hull_meV_per_atom": 6, "magnetic_order": "none"}, "run_times": {"this_property": ["Our DFT code, r²SCAN+rVV10 single point with Bader charges (8 atoms, 168 k-points): 14 s on 16 vCPUs (AMD EPYC)."]}}